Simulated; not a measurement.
{"formula": "V6IrAl", "space_group": "Pm-3", "property": "optical response and colour of a metal", "method": {"name": "r²SCAN", "program": "dft", "known_error": "In our tests on 21 metals, its reflectance near 633 nm missed the measured one by 4 percentage points in the median, but by 19 to 28 in copper, TiN and AuAl₂, and in an earlier test by 38 in VN."}, "notes": ["The spectrum is that of independent particles, without local fields or spin–orbit coupling. The free electrons' damping isn't calculated, but taken as 0.1 eV. The transitions between bands are smeared by 0.1 eV, and their lifetimes, which would smooth peaks and dips, are left out.", "A reflectance is a flat surface's at normal incidence, and the colour is that of its mirror reflection in daylight. They and ε are means over polarisations. The film is free-standing and has that mean ε, and the sunlight is AM1.5G. The sphere is far smaller than the wavelength, and a value for a range is a mean over photon energy. The dip is the lowest clear local minimum from 390 to 750 nm, and its place is only rough.", "The lowest plasmon is taken as the first energy at which ε₁ rises through zero with an ε₂ under 2, or under 5 if that zero is sharp. The strongest peak of energy loss can lie far higher. Over 8 eV ε₁ often grazes zero, so the plasmon can be many eV wide, and another zero could have counted. Its energy hasn't been tested against measurement."], "structure": {"cell": {"a": 4.76}, "sites": [["V", "6f", 0.2476, 0, 0.5], ["Ir", "1a", 0, 0, 0], ["Al", "1b", 0.5, 0.5, 0.5]], "relaxed_in": "r²SCAN", "starting_structure": "a calculated one from the Open Quantum Materials Database"}, "values": {"unscreened_plasma_energy_of_free_electrons_eV": 3.01, "lowest_plasmon_eV": 17.54, "interband_onset_eV": null, "reflectance_percent": {"450 nm": 62, "550 nm": 63, "633 nm": 63, "650 nm": 64}, "permittivity_at_633_nm": {"ε1": -4.3, "ε2": 30}, "dip_in_reflectance": {"wavelength_nm": 400, "reflectance_percent": 56}, "interband_ε2": {"0.5 eV": 110, "0.75 eV": 63, "1 eV": 59, "1.25 eV": 58, "1.5 eV": 49, "2 eV": 30, "3 eV": 18, "5 eV": 11}, "plasmonic_quality_−ε1/ε2_at_633_nm": 0.14, "colour_CIELAB": {"L*": 83, "a*": -1, "b*": 1, "C*": 1}, "sunlight_absorbed_by_an_opaque_piece_percent": 34, "daylight_through_a_10_nm_film_percent": 13, "absorption_of_a_small_sphere_in_water_um2_per_um3": {"400 to 700 nm": 11, "700 to 1350 nm": 2.9}, "mean_interband_ε2_from_800_to_2500_nm": 64}, "ground_state": {"method": "r²SCAN", "program": "dft", "energy_above_hull_meV_per_atom": 30, "magnetic_order": "none"}, "notes_on_the_results": {"notes": ["The mean ε₁ first rises through zero at 0.78 eV, but with an ε₂ of 63 that is too damped to count as a plasmon. The lowest zero that is sharp, or has little loss, is the plasmon at 17.54 eV.", "The mean ε₂ of the transitions between bands is already over 1 at 0.3 eV, the lowest energy that is looked at, so no onset is given. A clear window, in which it stays under 1 just above the plasmon, is looked for only where the plasmon lies under 5 eV.", "The absorption of a small sphere of it in water has no strong, clear peak between 0.5 and 5 eV, but rises to 45 μm² per μm³ by 5 eV. The sphere's plasmon needs ε₁ near −3.5 and a small ε₂."]}, "run_times": {"this_property": ["r²SCAN single point with independent-particle optics (8 atoms, 9×9×9 k-mesh, 120 bands, k·p interpolation between the k-points): 41 s on 4 vCPUs (AMD EPYC)."]}}